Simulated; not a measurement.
{"formula": "Al2Si4O11", "space_group": "P-1", "property": "quasiparticle band gap", "method": {"name": "G₀W₀ from r²SCAN, without phonons or spin–orbit coupling", "program": "dft", "known_error": "In our tests on 11 crystals to which it gave over 7 eV, G₀W₀ from r²SCAN missed the measured band gap by 0.45 eV on average and by up to 0.9, and was too wide in all five oxides and too narrow in three of four fluorides."}, "notes": ["Those differ slightly, which adds to the error of any difference between the runs, and can by itself fail a check.", "Excitons absorb light below this gap: by some tens of meV in a covalent semiconductor, by up to several tenths of an eV in an oxide, and by 1 to 4 eV where molecular ions or separate groups, such as NO₂⁻ or VO₄³⁻, hold them.", "The DFT code gives the quasiparticle levels, and our own scripts extrapolate them in plane waves and k-points and interpolate them onto a denser mesh of k-points.", "Coordinates of k are in the reciprocal axes of the conventional cell."], "caution": "Some of these results are doubtful; see the notes after them.", "values": {"band_gap_eV": 7.96, "gap_type": "direct, or nearly so", "valence_top_at": "Γ", "conduction_bottom_at": "Γ", "least_direct_gap_eV": 7.96, "numerical_error_eV": 0.1, "quasiparticle_weight_at_valence_top": 0.81, "quasiparticle_weight_at_conduction_bottom": 0.88, "gap_between_the_same_states_in_r²SCAN_eV": 4.96, "gap_between_the_same_states_with_bare_exchange_eV": 14.5}, "structure": {"cell": {"a": 5.182, "b": 5.189, "c": 9.364, "alpha": 85.86, "beta": 79.27, "gamma": 61.36}, "sites": [["Al", "2i", 0.1879, 0.1873, -0.0002], ["Si", "2i", 0.2324, 0.5103, 0.7021], ["Si", "2i", 0.4129, 0.137, 0.2993], ["O", "1a", 0, 0, 0], ["O", "2i", 0.0613, 0.2812, 0.3687], ["O", "2i", 0.1163, 0.4895, 0.8749], ["O", "2i", 0.3998, 0.1813, 0.6319], ["O", "2i", 0.461, 0.6432, 0.6755], ["O", "2i", 0.449, 0.0757, 0.1259]], "relaxed_in": "r²SCAN+rVV10", "starting_structure": "a measured one from the Crystallography Open Database"}, "ground_state": {"method": "r²SCAN+rVV10", "program": "dft", "energy_above_hull_meV_per_atom": 56, "band_gap_eV": 4.84, "magnetic_order": "none"}, "notes_on_the_results": {"notes": ["G₀W₀ starts from r²SCAN without rVV10, whose gap on this structure is 4.96 eV.", "Other k-points, in another valley or along a flat band, lie so near an edge in energy that whether the gap is direct is too close to tell. Taken at face value, the valence band is 0.01 eV lower at the zone-boundary point k = (0, 0, 0.5) than at Γ.", "On 32 k-points, with the screening and the empty bands cut off at 100 eV, G₀W₀'s gap is an unconverged 7.32 eV. Extrapolating the mesh, from 12 and 32 points, changes that by −0.01 eV. Extrapolating the basis, by runs with harder PAW files and cutoffs of up to 260 eV on a coarser mesh, and by a remainder that is fitted to higher cutoffs in small cells, changes it by +0.64 eV. The numerical error is about ±0.10 eV, mostly from the basis.", "Leaving out phonons usually makes so wide a gap wider than the real one, but G₀W₀ itself can fall short here, and the two errors then partly cancel: against measured gaps with the phonons' narrowing removed, G₀W₀ from r²SCAN was 0.3 eV too narrow in MgO and 0.9 in LiF."]}, "run_times": {"this_property": ["G₀W₀@r²SCAN quasiparticle energies with their ground state, 2 runs (17 atoms, 537 bands, 100 eV screening cutoff): 10 s (4 k-points) and 21 s (12 k-points) on 4 vCPUs (AMD EPYC).", "G₀W₀@r²SCAN quasiparticle energies with their ground state (17 atoms, 32 k-points, 537 bands, 100 eV screening cutoff): 17 s on 16 vCPUs (AMD EPYC).", "G₀W₀@r²SCAN quasiparticle energies with their ground state, 2 runs (17 atoms, 4 k-points): 83 s (582 bands, 105 eV screening cutoff) and 3.4 min (1,097 bands, 165 eV screening cutoff) on 4 vCPUs (AMD EPYC).", "G₀W₀@r²SCAN quasiparticle energies with their ground state (17 atoms, 4 k-points, 2,118 bands, 260 eV screening cutoff): 4.5 min on 16 vCPUs (AMD EPYC).", "r²SCAN+rVV10 single point with band energies (17 atoms, 60 k-points, bands at 4 k-points): 4 s on 16 vCPUs (AMD EPYC).", "Together these used 99 vCPU-minutes."]}}